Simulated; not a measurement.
{"formula": "Sr6Si2ON", "space_group": "Fm-3m", "property": "orbital make-up of the electronic states", "method": {"name": "r²SCAN+rVV10, with Löwdin's projections of the states", "program": "our DFT code", "known_error": "In our tests on 61 crystals, our DFT code and VASP agreed within 0.05 eV on a centre and 1 point on a share nine times in ten, but another choice of orbitals often changes a share by 10 to 60% of itself, and typically moves a centre by 0.1 eV, or by 0.3 for an early metal's d and 0.7 for a metal's p."}, "notes": ["Our DFT code projects the states on free atoms' orbitals, made orthogonal by Löwdin's method, and our own script averages over energy, so counts and shares are approximate.", "A shell's centre is the mean energy of the middle 80% of its filled states, over all its element's atoms, and its marks are the means around their 10% and 90% points. Its count includes its share of the bonds, so a formally empty shell has one too.", "What a shell has below the lowest energy that is counted, as in the 2s bands of N, O and F, is left out, so its count can be short.", "Energies are from the Fermi level, and states are counted down to −12 eV. A shell may have gaps between its marks, so its centre is a mean and needn't be a level. Weight in a distant band can pull a mark far out, and the centre too.", "Densities of states are of both spins, and are converged to about 5%, except beside narrow peaks and in dips. Those at the Fermi level are averaged over about 0.1 eV, so beside a steep edge they take in its tail.", "The rest of the states lies in shells that aren't named, such as most elements' outer s, or in no orbital, as between the atoms. Most metals' empty p shells aren't projected on, so their neighbours' counts and shares take in part of that weight.", "The empty d shell of Sr is projected on for the shares, and not for the counts.", "The d shell of Sr is wide enough to take in part of the neighbours' states, so its weight at the Fermi level can be too high."], "structure": {"cell": {"a": 10.127}, "sites": [["Sr", "24e", 0.2514, 0, 0], ["Si", "8c", 0.25, 0.25, 0.25], ["O", "4a", 0, 0, 0], ["N", "4b", 0.5, 0.5, 0.5]], "relaxed_in": "r²SCAN+rVV10", "starting_structure": "a calculated one from the Alexandria database"}, "values": {"filled_shells": {"Si 3p": {"electrons_per_atom": 4.1, "centre_eV": -0.56, "lower_mark_eV": -1.4, "upper_mark_eV": -0.1}, "O 2p": {"electrons_per_atom": 5.4, "centre_eV": -3.38, "lower_mark_eV": -3.5, "upper_mark_eV": -2.6}, "N 2p": {"electrons_per_atom": 4.9, "centre_eV": -1.06, "lower_mark_eV": -1.7, "upper_mark_eV": -0.6}}, "states_at_the_fermi_level_per_eV_per_atom": 0.55, "mean_states_per_eV_per_atom_in_ranges_from_the_fermi_level": {"−1.5 to 0 eV": 1.05, "−0.3 to 0 eV": 1.2, "0 to 0.3 eV": 0.27, "0 to 1.5 eV": 0.076}, "shares_at_the_fermi_level_percent": {"Si 3p": 59, "Sr 4d": 36, "N 2p": 1, "the rest": 3}, "states_at_the_fermi_level_per_eV_per_atom_of_its_element": {"Sr 4d": 0.33, "Si 3p": 1.61, "O 2p": 0.017, "N 2p": 0.057}}, "ground_state": {"method": "r²SCAN+rVV10", "program": "our DFT code", "energy_above_hull_meV_per_atom": 64, "magnetic_order": "none"}, "notes_on_the_results": {"notes": ["Within 1.5 eV of the Fermi level the density of states, per eV and atom and averaged over about 0.1 eV, is highest (1.57) at −1.15 eV. It stays above half of that from −1.38 to −0.98 eV. Unaveraged, it is under 0.002, as in a gap or a very light band, from about +0.69 to +1.09 eV."]}, "run_times": {"this_property": ["Our DFT code, r²SCAN+rVV10 single point with density of states, 2 runs (10 atoms, 6×6×6 k-mesh, 11×11×11 k-mesh for the density of states): 10 to 12 s each on 16 vCPUs (AMD EPYC).", "Of these, the runs added for the analysis of the shells (methods run: r²SCAN+rVV10) used 3.2 vCPU-minutes.", "Of these, the runs added for the analysis of the Fermi level (methods run: r²SCAN+rVV10) used 2.7 vCPU-minutes.", "A calculation may also rest on runs that weren't added for it."]}}